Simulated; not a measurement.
{"fragment": "Rh(C2H4)2", "formula": "RhC4H8", "covered_by": "AlCl*, 6 in the cell, or 5.9 a nm²", "face": "RhAl(110)", "about": "Part of a network of reactions for the thermal atomic layer deposition of RhAl on itself. The slab was cut from the crystal at rev-vdW-DF2's lattice (a = 2.990 Å), and is 6.4 Å thick, with its lowest 50% of atoms held and Al and Rh outermost. In rev-vdW-DF2 it had the lowest surface energy of 8 endings of 5 low-index faces that aren't polar, each in its smallest cell, at chemical potentials midway between those of the film's equilibria with its two neighbouring solids. In rev-vdW-DF2's tests of this slab with Cl, CO and an adatom, a finer k-mesh than the energies' moved an energy of adsorption by up to 0.04 eV (2.3%), a wider cell (where the site was the same) by 0.009 eV (0.5%), and more held layers by 0.06 eV (3.7%), where the percentages are of those energies' mean size.", "method": "Plane-wave PAW DFT in our DFT code. rev-vdW-DF2 made the structures and vibrations, from starts that learned potentials proposed, and r²SCAN+rVV10, optB88-vdW and RPBE are single points on those structures. optB88-vdW is close kin to rev-vdW-DF2, so their agreement shows little. RPBE has no dispersion, so it binds large fragments too weakly, to the slab and to each other. A star marks what is adsorbed. Energies are electronic, with no zero-point energy unless they say so. PET-MAD ran with D3 dispersion. The slab is Al32Rh32, with its lowest 32 atoms held, in a cell of 1.01 nm² by 25 Å, with a dipole correction. Its k-mesh is 2×2 shifted for structures and 3×3 for energies, which are extrapolated from a Gaussian smearing of 0.2 eV. Each energy had a search for lower electronic states. rev-vdW-DF2's also tested for a magnet, and the other methods have spin only where it found one. In a bond or a structure the slab's atoms are marked (s) and the layer's (l), and z is from the slab's highest atom under the layer alone. Atoms count as bonded within 1.22 times the sum of their covalent radii plus 0.1 Å, and hollows of different stacking aren't told apart. Wavenumbers are with the slab held still, so by the reduced mass the stretch of a bond to one of its atoms is too low, by up to about half where that atom is much the lighter. The layer is held still too, so the stretch of a heavy atom's bond to one of its light atoms can be several times too low. The layer's copies are spectators, and whatever the equation names is added to them. Every structure has that same count, which stay whole on the slab but are arranged anew, and its energy is taken against the layer alone, as its own search arranged it, which needn't be the lowest way. What is added can squeeze the spectators into the rest of a small cell, which can cost more than on a wide face at this coverage. Only a metal atom that is added, bare or in a complex, may bond to spectators, and not if one of its ligands is their like. Any other bond to one counts as another species, and so as another step. Whether such a layer would form, or last at a process's temperature, isn't tested here.", "the_layer_alone_in_rev-vdW-DF2": {"copies_by_their_bonds": {"Al to 2 Al and 2 Rh": 6}, "contacts_of_bonding_length_between_copies": {"Al–Cl": 4, "Al–Al": 4}}, "known_errors": ["Against 9 binding energies of H, O and small molecules on Ru, Rh and Ir, derived from measurements, the mean absolute error was 0.33 eV (29% of the mean size) in rev-vdW-DF2, 0.49 (43%) in r²SCAN+rVV10, 0.33 (29%) in optB88-vdW and 0.29 (25%) in RPBE. In rev-vdW-DF2, all of them were too strong. RPBE's error is mostly that of NH₃ and two alkanes, which it binds too weakly or not at all. In rev-vdW-DF2, 7 differences between them of over 0.2 eV (0.61 on average) were 25% off, and 100% had the right sign. So rev-vdW-DF2 missed our pass mark (0.2 eV and 25%, with differences under 50% off and 85% right in sign). Trends between faces are barely tested. No measured case had a halogen, a precursor or a large ligand, or was on Mo or a compound.", "In all 26 whole reactions that were checked against tabulated enthalpies (of metal halides, carbonyls and RuO₄), all four methods put the way from the gaseous precursor to the film too far uphill, by a mean 1.6 to 1.9 eV a molecule (47% to 57% of the mean size). Their spread doesn't show this error, and how it's shared among the steps is unknown.", "That check is of clean faces. Among spectators only two values were checked, water's binding among O on Ru and CO's barrier to burning among O on Rh (with 0.44 of a layer, against the measured 0.5), and the mean absolute error was 0.18 eV (20% of the mean size) in rev-vdW-DF2, 0.33 (37%) in r²SCAN+rVV10, 0.18 (21%) in optB88-vdW and 0.27 (30%) in RPBE. These are too few for a pass.", "A lower arrangement may exist. A fragment that is no step's reactant has seldom had such a start.", "Of 161 random states and tops on covered faces, a search twice as long from another seed found one lower by over 0.1 eV for 29 (18%), by 1.12 eV at most, and only a higher one for 25. It found one for 1 of the 2 that had none.", "In 14 random cases with no spin in the narrower cells, VASP's r²SCAN+rVV10 gave the saddles' heights over their two ends within 0.008 eV of this program's on average (1.0% of their mean size), and 0.04 eV at worst."], "search": "The learned potential PET-MAD relaxed 72 starts, and then 32 changes to the lowest. Some were set aside, as it bonded to a spectator (21 starts); a spectator broke up (18 starts); a spectator rose out of contact with the slab (1 start). Another learned potential relaxed the lowest again. DFT relaxed 1 of the proposed structures.", "reaction": "Rh(solid) + 4 CH4(g) → Rh(C2H4)2* + 4 H2(g)", "its_energy_eV": {"covered": {"rev-vdW-DF2": 2.82, "r²SCAN+rVV10": 3.1, "optB88-vdW": 2.65, "RPBE": 4.61, "range": "1.96 eV, 59% of their mean size (0.45 eV without RPBE)", "signs": "agree"}, "clean": {"rev-vdW-DF2": 3.23, "r²SCAN+rVV10": 3.44, "optB88-vdW": 3.12, "RPBE": 4.32}}, "rise_from_the_clean_face_eV": {"rev-vdW-DF2": -0.4, "r²SCAN+rVV10": -0.34, "optB88-vdW": -0.47, "RPBE": 0.29, "range": "0.76 eV, 203% of their mean size (0.13 eV without RPBE)", "signs": "differ, but only by RPBE's"}, "in_rev-vdW-DF2": {"bonded": "Rh to 2 Al and 2 Rh; Rh to a spectator's Al (×2)", "bonded_on_the_clean_face": "Rh to 2 Al and 2 Rh", "bonds_to_the_slab_Å": {"Rh1–Al(s)": [2.59, 2.59], "Rh1–Rh(s)": [3.12, 3.12]}, "own_bonds_Å": {"Rh1–C2": 2.25, "Rh1–C5": 2.31, "C2–C5": 1.38, "Rh1–C8": 2.25, "Rh1–C11": 2.31, "C8–C11": 1.38}, "bader_charge_e": -1.24, "bader_charges_e": {"Rh1": -1.11, "C2": -0.12, "C5": -0.08, "C8": -0.12, "C11": -0.08}, "work_function_eV": {"the_layer_alone": 4.82, "with_it": 4.88}, "wavenumbers_cm-1": "97 100 104 126 128 154 164 200 201 280 323 404 435 677 680 833 837 882 890 949 950 968 973 1194 1206 1254 1257 1407 1413 1502 1505 3021 3022 3041 3047 3119 3123 3142 3144", "to_the_nearest_spectators_Å": ["Rh1–Al(l) 2.53", "Rh1–Al(l) 2.53", "H9–Cl(l) 2.58"], "structure_Å": "Rh1 0.00 0.00 2.16; C2 -0.06 -2.11 2.95; H3 -1.05 -2.53 2.78; H4 0.78 -2.63 2.50; C5 0.14 -1.30 4.06; H6 1.13 -1.20 4.50; H7 -0.70 -1.09 4.73; C8 0.05 2.11 2.95; H9 1.04 2.53 2.77; H10 -0.79 2.63 2.51; C11 -0.13 1.30 4.07; H12 -1.12 1.19 4.51; H13 0.71 1.09 4.73; Al(s) 0.81 1.30 0.07; Al(s) -0.81 -1.30 0.07; Rh(s) -1.73 1.19 -0.14; Rh(s) 1.73 -1.19 -0.14; Al(l) 2.52 -0.10 1.90; Al(l) -2.52 0.10 1.90; Cl(l) 3.41 2.72 3.79"}, "run_times": ["a search for a fragment's layers with the learned potential PET-MAD (86 atoms): 1,918 s on 16 vCPUs (AMD EPYC).", "anneals by molecular dynamics, and relaxations with a learned potential, and not DFT (76 atoms): 115 s on one shared H100.", "relaxations with a learned potential, and not DFT, 2 runs (76 to 89 atoms): 1 s each on one shared H100.", "rev-vdW-DF2 relaxation of a slab in our DFT code, 5 runs (76 to 89 atoms): 50 to 107 s each on 16 vCPUs (AMD EPYC, Intel Xeon).", "rev-vdW-DF2 single point on a slab in our DFT code, with a search for lower electronic states, 3 runs (76 to 89 atoms): 17 to 807 s each on 16 vCPUs (AMD EPYC, Intel Xeon).", "a search for a fragment's poses with the learned potential PET-MAD (77 atoms): 473 s on 16 vCPUs (Intel Xeon).", "a search for a fragment's poses among spectators with the learned potential PET-MAD (89 atoms): 464 s on 16 vCPUs (Intel Xeon).", "r²SCAN+rVV10 single point on a slab in our DFT code, with a search for lower electronic states, 2 runs (76 to 89 atoms): 108 to 212 s each on 16 vCPUs (AMD EPYC, Intel Xeon).", "optB88-vdW single point on a slab in our DFT code, with a search for lower electronic states, 2 runs (76 to 89 atoms): 49 to 82 s each on 16 vCPUs (AMD EPYC).", "RPBE single point on a slab in our DFT code, with a search for lower electronic states, 2 runs (76 to 89 atoms): 35 to 53 s each on 16 vCPUs (AMD EPYC, Intel Xeon).", "rev-vdW-DF2 force constants of an adsorbate by finite differences in our DFT code, 3 runs (89 atoms): 533 to 769 s each on 16 vCPUs (AMD EPYC, Intel Xeon)."]}